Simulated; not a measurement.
{"formula": "MnIr8", "space_group": "I4/mmm", "property": "magnetic ground state among collinear orders", "method": {"name": "r²SCAN", "program": "dft", "known_error": "On metals of V to Ni other than oxides and halides in our tests, it told rightly whether a magnet has a net moment or is an antiferromagnet in 82 of 96, made strong magnets' net moments 14% too large on average, and gave moments to 13 of 22 that have no magnetic order. Its competing phases and elements may have used one too. Put on one zero, their energies agreed within 0.13 meV per atom in nine of ten, but about one magnetic run in fifty ended in another state."}, "notes": ["The moments are spins alone, and a site's is that within a sphere whose radius is about 0.4 of its atom's shortest bond.", "A label such as Ir1 counts that element's sites, in the structure's order.", "The values with spin–orbit coupling rest on a further run, with no atom moved and the spins started along c. All the others leave it out.", "The polarisation is averaged over about 0.1 eV.", "Moments that are too large can reverse the polarisation's sign, as they do in iron.", "In our tests r²SCAN made most magnetic metals' net moments too large, a few by over half. A weak moment can be several times too large, and even a large one may not be real."], "caution": "Some of these results are doubtful; see the notes after them.", "structure": {"cell": {"a": 8.134, "c": 3.831}, "sites": [["Mn", "2a", 0, 0, 0], ["Ir", "8h", 0.3346, 0.3346, 0], ["Ir", "8i", 0.3329, 0, 0]], "relaxed_in": "r²SCAN", "starting_structure": "a calculated one from the Alexandria database"}, "values": {"magnetic_order": "ferromagnetic", "kind_of_order_is_decided_in_this_method": true, "net_moment_μB_per_formula_unit": 1.2, "magnetisation_T": 0.11, "site_moments_μB": {"Mn": 3.32, "Ir1": -0.31, "Ir2": -0.21}, "spin_polarisation_at_fermi_level_percent": 5, "with_spin_orbit": {"sizes_of_spin_moments_μB": {"Mn": 3.3, "Ir": 0.24}, "net_spin_moment_μB_per_formula_unit": 1.32}, "without_it_on_the_same_k_points": {"sizes_of_spin_moments_μB": {"Mn": 3.32, "Ir": 0.26}, "net_spin_moment_μB_per_formula_unit": 1.19}, "list_of_orders": [{"order": "parallel spins", "energy_meV_per_magnetic_atom": 0}, {"order": "spins opposed in none of the Mn–Mn pairs at 3.83 Å and 1/4 at 6.06 Å", "energy_meV_per_magnetic_atom": 116}, {"order": "spins opposed in all of the Mn–Mn pairs at 3.83 Å and half at 6.06 Å", "energy_meV_per_magnetic_atom": 196}, {"order": "spins opposed in none of the Mn–Mn pairs at 3.83 Å and half at 6.06 Å", "energy_meV_per_magnetic_atom": 223}]}, "ground_state": {"method": "r²SCAN", "program": "dft", "energy_above_hull_meV_per_atom": 26}, "notes_on_the_results": {"notes": ["By their coarse meshes of k-points, the list's energies can be several meV off.", "The opposed moments on Ir are too small to count in the order's name, and over 0.5 μB they would make it ferrimagnetic.", "This is the lowest state found from six collinear starts. The list's distances and energies, per Mn, are from rougher runs with fewer k-points, on the structure relaxed from parallel spins. With the two compared states relaxed and with the full k-points, the best other state of short period lies 187 meV per Mn higher. An order that turns over less often, as with two layers up and two down, lies closer to parallel spins, at +116 meV per Mn in the rougher runs, but isn't counted as the best other state. The list leaves out further states, from +230 up."]}}